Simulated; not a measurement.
{"formula": "Rb3AgBe2F8", "space_group": "P-3m1", "property": "relaxed structure and formation energy", "method": {"name": "r²SCAN", "program": "dft", "known_error": "On oxides and halides in our tests, it missed measured formation enthalpies by 0.07 eV per atom and volumes by 1% on average. Its competing phases and elements may have used any of our builds. Put on one zero, their energies agreed within 0.13 meV per atom in nine of ten, but about one magnetic run in fifty ended in another state."}, "notes": ["A learned potential took the relaxation's first steps, and DFT finished it. No distortion of lower symmetry was looked for, except any that an order of spins or orbitals brings, so the crystal may be unstable against one.", "The hull is built from a list of measured and predicted phases of these elements, in the same method. Most of those were relaxed by a learned potential and then loosely by DFT, which in a few left the potential's cell as it was.", "In our tests the cohesive energies of 22 transition metals missed by 0.4 eV per atom on average, and a compound carries its elements' errors in proportion.", "A label such as Rb1 counts that element's sites, in the structure's order.", "The formation energy is relative to bcc Rb, fcc Ag, hcp Be and F₂ molecules.", "Our list of phases has no other structure of this formula, so none was compared.", "r²SCAN puts Cu's and Ag's filled d levels too high, so such a compound's gap is typically 1 to 2 eV too narrow, and can close."], "values": {"formation_energy_eV_per_atom": -3.016, "energy_above_hull_meV_per_atom": 11, "cohesive_energy_eV_per_atom": 4.43, "band_gap_eV": 4.37, "gap_is_direct": false, "least_direct_gap_eV": 4.38, "density_g_per_cm3": 4.02, "volume_Å3_per_atom": 15.78, "magnetic_order": "none", "dimensions_of_bonding": 3, "is_polar": false, "nearest_neighbours_Å": {"Be–F": 1.51, "Ag–F": 2.42, "Rb–F": 2.68}, "neighbours": {"Rb1": "12 F (6 at 2.96 and 6 at 3.36 Å)", "Rb2": "10 F (1 at 2.68, 6 at 2.93 and 3 at 3.13 Å)", "Ag": "6 F at 2.42 Å [AgF₆ octahedron, angles 85 to 95°]", "Be": "4 F (1 at 1.51 and 3 at 1.57 Å) [BeF₄ tetrahedron]", "F1": "1 Be at 1.51 Å and 4 Rb (1 at 2.68 and 3 at 3.36 Å)", "F2": "1 Be at 1.57 Å, 1 Ag at 2.42 Å and 4 Rb (2 at 2.93, 1 at 2.96 and 1 at 3.13 Å)"}, "shortest_distances_of_other_pairs_Å": {"Rb–Be": 3.36, "Rb–Ag": 3.59, "Ag–Be": 3.96}, "lowest_mixture_of_other_formulas": [{"formula": "Rb2BeF4", "space_group": "Pnma", "share_of_atoms": 0.5, "formation_energy_eV_per_atom": -3.31, "structure_is_from": "the Materials Project"}, {"formula": "RbBeF3", "space_group": "Pnma", "share_of_atoms": 0.357, "formation_energy_eV_per_atom": -3.378, "structure_is_by_analogy": true}, {"formula": "AgF", "space_group": "P6_3/mmc", "share_of_atoms": 0.143, "formation_energy_eV_per_atom": -1.159, "structure_is_from": "our own calculations"}], "energy_above_that_mixture_meV_per_atom": 11}, "structure": {"cell": {"a": 5.814, "c": 7.544}, "sites": [["Rb", "1a", 0, 0, 0], ["Rb", "2d", "1/3", "2/3", 0.3324], ["Ag", "1b", 0, 0, 0.5], ["Be", "2d", "1/3", "2/3", 0.7775], ["F", "2d", "1/3", "2/3", 0.9773], ["F", "6i", 0.1886, 0.8114, 0.6996]], "relaxed_in": "r²SCAN", "before_relaxation": {"source": "a calculated one, made by putting other elements into a structure from the Materials Project or the Crystallography Open Database and relaxing it with the learned potential PET-OMat", "space_group": "P-3m1", "cell": {"a": 5.947, "c": 7.72}, "sites": [["Rb", "1a", 0, 0, 0], ["Rb", "2d", "1/3", "2/3", 0.3235], ["Ag", "1b", 0, 0, 0.5], ["Be", "2d", "1/3", "2/3", 0.7741], ["F", "2d", "1/3", "2/3", 0.9725], ["F", "6i", 0.1894, 0.8106, 0.6986]]}}, "notes_on_the_results": {"notes": ["Through its 6 F, Ag shares corners with 6 Be. Through its 4 F, Be shares corners with 3 Ag. That count leaves out Rb.", "The AgF in the mixture lies 20 meV per atom below a measured form, which is in space group Fm-3m (COD 9008598).", "No moments survive from a start with parallel spins.", "The band gap is indirect, from M to Γ. The least direct gap lies at Γ."]}, "run_times": {"relaxation_and_ground_state": ["The learned potential PET-MAD, first guess at the structure, which DFT may not use (14 atoms): 19 s on 4 vCPUs (AMD EPYC).", "r²SCAN single point, 2 runs (14 atoms): 8 s (240 k-points) and 20 s (48 k-points, spin-polarised) on 4 vCPUs (Intel Xeon).", "r²SCAN relaxation (14 atoms, 48 k-points, 5 steps): 8 s on 4 vCPUs (Intel Xeon).", "r²SCAN single point with band energies, 2 runs (14 atoms, 48 k-points): 6 s (bands at 17 k-points) and 7 s (bands at 38 k-points) on 4 vCPUs (Intel Xeon).", "Together these used 4.5 vCPU-minutes."]}}